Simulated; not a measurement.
{"formula": "TlPbMnCl6", "space_group": "P1", "property": "electric field gradients and quadrupole couplings", "method": {"name": "r²SCAN+U+rVV10 (U = 1.7 eV on Mn)", "program": "dft", "known_error": "In our tests on 74 crystals, none a known magnet or with a U, 83 quadrupole couplings lay typically 10% from the measured ones, but small ones can be far off, and in four salts with nearly degenerate d orbitals Fe's Mössbauer splittings were mostly 1.6 to 3 times too large."}, "notes": ["The gradients are for atoms at rest. Vzz is the tensor's principal value of largest size. A coupling is the size of eQVzz/h, for the isotope's tabulated quadrupole moment Q (Stone, IAEA, INDC(NDS)-0833, 2021). A site's number counts its element's sites in the structure's order.", "Spin–orbit coupling is left out, which can move the gradients at and beside Tl and Pb. In our tests it moved some heavy elements' by next to nothing, and Bi's in Bi₂Se₃ by over half.", "We haven't compared a gradient at Tl and Pb with measurement, so the known error doesn't cover it.", "The gradients are those of the magnetic state, whose order, uneven filling of the orbitals or slight distortion can give a site a gradient or an asymmetry that the structure's symmetry forbids. Where it makes a site's atoms differ, the largest is given. An NQR line leaves out the hyperfine field of that order, which would split it.", "The remaining notes are on the crystal's structure and ground state.", "In our tests on five chlorides and bromides, the gap in r²SCAN with a U was up to 1.5 eV too narrow.", "r²SCAN+U+rVV10 can choose the wrong magnetic order, or give one to a crystal that really has none.", "With a U, an order of the d orbitals can distort a crystal far more than it really does."], "caution": "Some of these results are doubtful; see the notes after them.", "structure": {"cell": {"a": 5.622, "b": 6.657, "c": 6.931, "alpha": 61.7, "beta": 88.31, "gamma": 89.59}, "sites": [["Tl", "1a", 0, 0, 0], ["Pb", "1a", 0.3909, 0.3452, 0.2909], ["Mn", "1a", 0.2741, 0.6792, 0.6462], ["Cl", "1a", 0.0113, 0.456, 0.021], ["Cl", "1a", 0.0305, 0.5522, 0.4636], ["Cl", "1a", 0.0381, 0.0019, 0.5407], ["Cl", "1a", 0.4927, 0.3568, 0.744], ["Cl", "1a", 0.4968, 0.7865, 0.8561], ["Cl", "1a", 0.508, 0.9278, 0.2866]], "relaxed_in": "r²SCAN+U+rVV10 (U = 1.7 eV on Mn)", "starting_structure": "a calculated one from the Alexandria database"}, "values": {"sites": {"Tl": {"Vzz_1e21_V_per_m2": 4.45, "asymmetry": 0.75}, "Pb": {"Vzz_1e21_V_per_m2": 13.2, "asymmetry": 0.93}, "Mn": {"Vzz_1e21_V_per_m2": -1.89, "asymmetry": 0.28, "isotope": "55Mn", "quadrupole_coupling_size_MHz": 15.1, "highest_NQR_line_MHz": 4.45}, "Cl1": {"Vzz_1e21_V_per_m2": 5.23, "asymmetry": 0.79, "Vzz_axis": "towards a neighbouring Pb", "isotope": "35Cl", "quadrupole_coupling_size_MHz": 10.3, "highest_NQR_line_MHz": 5.68}, "Cl2": {"Vzz_1e21_V_per_m2": 12.6, "asymmetry": 0.32, "Vzz_axis": "towards a neighbouring Mn", "isotope": "35Cl", "quadrupole_coupling_size_MHz": 24.9, "highest_NQR_line_MHz": 12.7}, "Cl3": {"Vzz_1e21_V_per_m2": 11.3, "asymmetry": 0.69, "Vzz_axis": "towards a neighbouring Mn", "isotope": "35Cl", "quadrupole_coupling_size_MHz": 22.4, "highest_NQR_line_MHz": 12.0}, "Cl4": {"Vzz_1e21_V_per_m2": 15.3, "asymmetry": 0.3, "Vzz_axis": "towards a neighbouring Mn", "isotope": "35Cl", "quadrupole_coupling_size_MHz": 30.1, "highest_NQR_line_MHz": 15.3}, "Cl5": {"Vzz_1e21_V_per_m2": 14.0, "asymmetry": 0.47, "Vzz_axis": "towards a neighbouring Mn", "isotope": "35Cl", "quadrupole_coupling_size_MHz": 27.6, "highest_NQR_line_MHz": 14.3}, "Cl6": {"Vzz_1e21_V_per_m2": -6.01, "asymmetry": 0.37, "Vzz_axis": "at 89° to its shortest bond (to Mn)", "isotope": "35Cl", "quadrupole_coupling_size_MHz": 11.9, "highest_NQR_line_MHz": 6.07}}}, "ground_state": {"method": "r²SCAN+U+rVV10", "program": "dft", "energy_above_hull_meV_per_atom": 61, "magnetic_order": "ferromagnetic"}, "notes_on_the_results": {"notes": ["By Löwdin's projections, Cl2's p orbital along the axis of Vzz holds 1.69 electrons, and the two across it 1.86 each on average; Cl4's p orbital along the axis of Vzz holds 1.66 electrons, and the two across it 1.90 each on average; Cl5's p orbital along the axis of Vzz holds 1.67 electrons, and the two across it 1.89 each on average. These counts move charge from anions to cations, so they compare only between sites with like neighbours, and to about 0.03 electron. In our tests such counts followed large changes of a gradient, but not always those of about 10%.", "Where the asymmetry is near 1, Vzz's sign and axis say little.", "The remaining notes are on the crystal's structure and ground state.", "The crystal's relaxation began in space group C2 with 9 atoms in the primitive cell, and didn't keep that symmetry.", "The electrons with a U may settle in several states, and this is the lowest that a search found in this cell."]}, "run_times": {"this_property": ["r²SCAN+U+rVV10 single point with electric field gradients (18 atoms, 96 k-points, spin-polarised): 78 s on 16 vCPUs (AMD EPYC).", "r²SCAN+U+rVV10 single point (18 atoms, 96 k-points, spin-polarised): 4.5 min on 16 vCPUs (Intel Xeon).", "Together these used 92 vCPU-minutes."]}}